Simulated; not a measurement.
{"formula": "Sr2Ni3CuSn4", "space_group": "P-4m2", "property": "electric field gradients and quadrupole couplings", "method": {"name": "r²SCAN", "program": "our DFT code", "known_error": "In our tests on 74 crystals, 83 quadrupole couplings of various elements lay typically 10% from the measured ones, and within 25% four times in five, though small ones can be far off."}, "notes": ["The gradients are for atoms at rest. Vzz is the tensor's principal value of largest size. A coupling is the size of eQVzz/h, for the isotope's tabulated quadrupole moment Q (Stone, IAEA, INDC(NDS)-0833, 2021). A site's number counts its element's sites in the structure's order.", "Spin–orbit coupling is left out, which can move the gradients at and beside Sn. In our tests it moved some heavy elements' by next to nothing, and Bi's in Bi₂Se₃ by over half."], "caution": "Some of these results are doubtful; see the notes after them.", "values": {"sites": {"Sr": {"Vzz_1e21_V_per_m2": 1.67, "asymmetry": 0.35, "isotope": "87Sr", "quadrupole_coupling_size_MHz": 12.3, "highest_NQR_line_MHz": 2.03}, "Ni1": {"Vzz_1e21_V_per_m2": null}, "Ni2": {"Vzz_1e21_V_per_m2": -1.91, "asymmetry": 0.06, "isotope": "61Ni", "quadrupole_coupling_size_MHz": 7.47, "highest_NQR_line_MHz": 3.74}, "Cu": {"Vzz_1e21_V_per_m2": 1.13, "asymmetry": 0.0, "Vzz_axis": "along c", "isotope": "63Cu", "quadrupole_coupling_size_MHz": 6.04, "highest_NQR_line_MHz": 3.02}, "Sn1": {"Vzz_1e21_V_per_m2": -11.6, "asymmetry": 0.0}, "Sn2": {"Vzz_1e21_V_per_m2": -12.3, "asymmetry": 0.0}, "Sn3": {"Vzz_1e21_V_per_m2": -2.29, "asymmetry": 0.29}}}, "structure": {"cell": {"a": 4.503, "c": 10.352}, "sites": [["Sr", "2g", 0, 0.5, 0.2436], ["Ni", "1a", 0, 0, 0], ["Ni", "2g", 0, 0.5, 0.6253], ["Cu", "1b", 0.5, 0.5, 0], ["Sn", "1c", 0.5, 0.5, 0.5], ["Sn", "1d", 0, 0, 0.5], ["Sn", "2g", 0, 0.5, 0.875]], "relaxed_in": "r²SCAN", "starting_structure": "a calculated one from the Alexandria database"}, "ground_state": {"method": "r²SCAN", "program": "our DFT code", "energy_above_hull_meV_per_atom": 34, "magnetic_order": "none"}, "notes_on_the_results": {"notes": ["In 10²¹ V/m², Vzz comes out as +0.31 (asymmetry 0.00) at Ni1. That isn't given as a value, since it changes much with the k-points.", "By Löwdin's projections, Cu's d orbitals hold 9.74 electrons, and dxy + dx²−y² − (dxz + dyz)/2 − dz² is −0.01, with z along the axis of Vzz. These counts move charge from anions to cations, so they compare only between sites with like neighbours, and to about 0.03 electron. A positive imbalance makes Vzz more positive, but uneven p orbitals, which aren't counted, often outweigh it.", "The gradient at Ni2 is less sure than the known error says. In our repeats of gradients over 0.3 × 10²¹ V/m² that passed our other checks, our DFT code's and VASP's sizes differed by over a quarter at 17 of 48 sites of Ni and 12 of 44 of Ir, against 4% of all others.", "At Sr, Ni2, Sn1, Sn2 and Sn3, a coarser mesh of k-points may change the gradient by up to a quarter, or by 0.04 × 10²¹ V/m² where it is small."]}, "run_times": {"this_property": ["Our DFT code, r²SCAN single point with electric field gradients (10 atoms, 1,960 k-points): 45 s on 16 vCPUs (AMD EPYC).", "Our DFT code, r²SCAN single point with electric field gradients (10 atoms, 864 k-points): 61 s on 4 vCPUs (AMD EPYC).", "Our DFT code, r²SCAN single point (10 atoms, 432 k-points): 61 s on 4 vCPUs (AMD EPYC).", "Together these used 20 vCPU-minutes."]}}